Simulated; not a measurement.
{"formula": "Ca6GaN5", "space_group": "P6_3/mcm", "property": "point defect", "of": {"defect": "C on N's site", "site": ["N", "6g", 0.7036, 0, 0.25]}, "method": {"name": "r²SCAN supercell at one k-point, searched from several starting structures in PBEsol, corrected for its size, and set against HSE06's band edges", "program": "VASP 6.6.1, with our DFT code for the band edges and the permittivity, and pydefect 0.10.1 for the correction", "known_error": "Twenty-four acceptors' levels were 0.26 eV from measured ones on average, and mostly too deep; formation energies were 0.5 eV off for Schottky and Frenkel pairs, nearly all in halides, and a like calculation of neutral oxygen vacancies was 0.8 eV off."}, "notes": ["N₂ is taken as no richer than at 1000 K and 1 bar, and all else is at 0 K.", "Each charge's spin was chosen at a k-point that splits degenerate levels, and in PBEsol unless another came close there, so a higher one may be the true one. Only the nearest neighbours are listed, so longer bonds may be left out."], "structure": {"cell": {"a": 6.287, "c": 12.131}, "sites": [["Ca", "12k", 0.4099, 0, 0.1228], ["Ga", "2a", 0, 0, 0.25], ["N", "4d", "1/3", "2/3", 0], ["N", "6g", 0.7036, 0, 0.25]], "relaxed_in": "r²SCAN", "starting_structure": "a calculated one from the Materials Project"}, "values": {"host_band_gap_eV": 1.63, "stable_charges": [1, 0, -1], "transition_levels": [{"charges": "+1/0", "above_valence_band_eV": 0.49, "below_conduction_band_eV": 1.14}, {"charges": "0/-1", "above_valence_band_eV": 1.47, "below_conduction_band_eV": 0.16}], "formation_energy_with_fermi_level_at_valence_band_top_eV": {"+1": 2.09, "0": 2.57, "-1": 4.04}, "formation_energy_with_fermi_level_in_mid_gap_eV": 2.57, "growth_for_these_energies": {"favours_the_defect": "most", "chemical_potentials_from_elements_at_0_K_eV": {"C": -0.71, "N": -1.5}, "in_equilibrium_with": ["solid Ca₂N from the Materials Project", "solid Ca₄(CN₂)N₂ from the Materials Project", "solid Ca₅Ga₂N₄ from the Materials Project"]}, "unpaired_electrons": {"+1": 2, "0": 1, "-1": 0}, "capture_of_a_carrier": {"charge_before": -1, "captures": "hole", "zero_phonon_line_eV": 1.47, "relaxation_energy_eV": 0.45, "mean_phonon_energy_meV": 56, "huang_rhys_factor": 8.1, "classical_barrier_to_nonradiative_capture_eV": 0.56, "emission_peak_if_radiative_eV": 1.01, "emission_width_at_300_K_eV": 0.42}}, "ground_state": {"method": "r²SCAN", "program": "our DFT code", "energy_above_hull_meV_per_atom": 0, "magnetic_order": "none"}, "notes_on_the_results": {"notes": ["Charges from +1 to −1 were calculated, in a supercell of 72 atoms whose images lie 10.9 Å apart. There, at one mean-value k-point, away from Γ, VASP relaxed ten defect structures with PBEsol, and then, with r²SCAN, the best at each charge that the defect held. A relaxation stops, often at its first step in the second functional, once it is predicted to gain under 4 meV more in the first or 8 meV in the second, and that gain is counted. One that runs out of steps may have up to 50 meV left. The size correction (after Kumagai and Oba) uses a static permittivity of 13.4 to 14.7 by axis. Of two sites it is on the one that is lowest at a charge of −1, by 0.86 eV in PBEsol. Its other charges were started only there, and on another site its levels may differ.", "Aligned by the mean electrostatic potential, HSE06's valence-band top lies 0.47 eV below r²SCAN's, and its conduction-band bottom 0.10 eV above r²SCAN's, whose gap is 1.06 eV with the supercell's settings. Unless it is said below, a deep level stays put while those edges move, so its depth changes by that edge's shift.", "At a charge of −1, it has 1 Ga at 1.89 Å and 6 Ca at 2.44 to 2.75 Å, where N had 1 Ga at 1.86 Å and 6 Ca at 2.41 to 2.77 Å. At a charge of 0, with one unpaired electron and 66% of the atoms' spin on one C, it has 1 Ga at 1.91 Å and 6 Ca at 2.52 to 2.81 Å, where N had 1 Ga at 1.86 Å and 6 Ca at 2.41 to 2.77 Å. At a charge of +1, with two unpaired electrons and 54% of the atoms' spin on one C, it has 1 Ga at 1.96 Å and 6 Ca at 2.55 to 2.84 Å, where N had 1 Ga at 1.86 Å and 6 Ca at 2.41 to 2.77 Å.", "At a charge of −1 the defect can capture a hole from the valence-band top, which frees 1.47 eV. The atoms then move, by 1.2 amu^½ Å in mass-weighted distance, and give 0.45 eV to phonons, so the emission peaks at 1.01 eV. Of that relaxation, 0.22 eV is the correction for the cell's size, mostly for the ions' polarisation beyond it. The motion and its forces are only those within the cell. By the forces that set off that motion, the phonons' mean energy is 56 meV, and so the Huang–Rhys factor is 8.1. That makes the band 0.38 eV wide at half its height in the cold, and 0.42 eV at 300 K. The two states' parabolas cross 0.56 eV up, which is the classical barrier to capture without light. Any error in HSE06's gap passes into these energies. Stiff modes rule the phonons' mean energy, so the Huang–Rhys factor is a lower bound. The hole is taken from its band's edge, though by this method it first traps itself in this crystal, by 0.24 eV, which would lower the zero-phonon line by as much. In our tests in GaN, this method's emission peaks were 0.15 to 0.9 eV too low.", "The remaining notes are on the crystal's structure and ground state.", "At its size, the gap in r²SCAN is typically 20 to 40% too narrow, by our tests, and can be under half the real one."]}, "run_times": {"this_property": ["Our DFT code, r²SCAN single point (24 atoms, 32 k-points): 11 s on 4 vCPUs (AMD EPYC).", "Our DFT code, HSE06 single point with band energies (24 atoms, 75 k-points, bands at 1 k-point): 2.5 min on 16 vCPUs (AMD EPYC).", "Our DFT code, r²SCAN single point with band energies (24 atoms, 75 k-points, bands at 4 k-points): 15 s on 4 vCPUs (AMD EPYC).", "Our DFT code, r²SCAN DFPT Γ-point phonons, permittivity and Born charges with their ground state (24 atoms, 75 k-points, further k-points of its own for the field's response): 82 s on 16 vCPUs (AMD EPYC).", "pydefect, finite-size charge corrections, 11 runs: 2 to 3 s each on 4 vCPUs (AMD EPYC), summing to 24 s.", "Its runs, timed or not, include those on the perfect crystal, and any on an element, but not those behind its hull of competing phases."]}}